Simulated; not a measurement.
{"film": "hydrogenated amorphous silicon nitride (SiN:H) with 20% H", "gas": "CH₃OH", "bond": "Si–H", "reaction": "Si–H + CH₃OH → Si–OCH₃ + H₂", "method": "Plane-wave PAW DFT in VASP 6.6.1, at Γ, in fixed periodic cells with one molecule and no spin. The learned potential PET-MAD, with D3(BJ), proposed paths from each bond's roomiest sides, chose the bonds that DFT repeats, and chose the optimiser's steps. r²SCAN+rVV10 converged every minimum and saddle on its own forces at 400 eV, and relaxed down both sides of each saddle. Vibrations, and the energies that an outcome or a doubt quotes, are also at those settings. The other energies are single points at those structures, at 600 eV and with harder PAW datasets for most non-metals, in r²SCAN+rVV10, r²SCAN, rev-vdW-DF2 and PBE0-D3(BJ), of which the last three may prefer other structures. The top and the products were also tried as a triplet and with opposed spins, in r²SCAN+rVV10.", "cells": "The film is modelled by 5 periodic cells, with no surface, which were chosen from 12 for a low energy and a wide gap. Each was built from chosen groups, with no dangling bond, by Wooten, Winer and Weaire's bond switching on our own rough springs, at a chosen 2.5 g/cm³, so its chemistry is assumed, and a deposited film has more defects. The learned potential PET-MAD-S 1.6 then relaxed each, with or without a brief anneal, and kept whichever of 40 or more local disturbances lowered it, and r²SCAN+rVV10 relaxed it to zero stress. Relaxing them left one twofold N, in the fourth. This record uses 5 of them, with their atoms relaxed again in VASP.", "atoms_in_a_cell": {"Si": 44, "N": 62, "H": 26}, "check_against_measurements": "These reactions missed our check against the literature, which is thin, and covers only H₂O and H₂ at Si–O, Ge–O, Si–Si and Si–N. With zero-point energies, r²SCAN+rVV10's lowest energies of reaction were 0.5 to 1.6 eV under four measured enthalpies, in silica, a sodium silicate and amorphous silicon, with one sign right. That mean error of 1.1 eV, or 530% of their size, misses both our first mark of 35% and the looser 0.3 eV that replaced it. Looking afterwards, we found each measured value between our lowest and typical ones, so these quickly made cells' most strained bonds are probably weaker than those that such measurements see. Only two of three measured orders were right, as H₂ came out harder to free from silicon than from its nitride. Two barriers met their mark of 25% on average, which says little: H₂'s release from silicon was 36% too high, and SiO₂'s typical barrier for H₂O matched a value that a model only extrapolates from the growth of cracks.", "known_errors": "In 14 such reactions of small molecules, all four functionals put the top too low against CCSD(T), by 0.16 to 0.23 eV on average (12 to 18%). So their agreement doesn't bound the error, and a rate may be 10³ to 10⁴ times too high at 25 °C, though tunnelling would raise the true one. Their energies of reaction were 0.03 to 0.05 eV off (4 to 8%). At 26 bonds in films, none of them a sulphide or selenide, our second DFT code agreed in r²SCAN+rVV10 to about 0.01 eV (1 to 2%). So did a 2×2×2 mesh, but for In₂O₃ and silicon's Si–Si, where it was 0.05 to 0.08 eV higher (3 to 13%). The search can miss the molecule's lowest pose near a bond, which leaves a barrier too low. The rest is by the learned potential. In a cell twice as wide, tops moved by 0.05 eV on average (3%) and products by 0.08 eV (13%), mostly down. The choice of random bonds leaves a typical value unsure by about 0.2 eV (11% of a top, and 27% of an energy of reaction), and a lowest value depends on these cells' few most strained bonds. In eight cases of silicon's compounds with no metal, a search with twice the effort moved no lowest or median top or energy of reaction by over 0.07 eV (7% of their mean size).", "definitions": "The molecule H–Y splits across one of the film's bonds M–X, to give M–Y and X–H. Here M is Si, X is H, and Y is the molecule's O. Energies over the free gas include the strain of making room in a cell of fixed volume, which a surface would spare, and which can outweigh the bonds' own energies in a dense film or for a large molecule. The molecule reacts alone, inside the film. A second molecule, a surface, a charge or a radical can lower the barrier greatly. Other reactions, as where H goes to an atom that isn't bonded to M, weren't searched, and may be easier or end lower. These products too may lie lower once they have moved further apart. The top is the path's highest saddle, and the barrier counts from the lowest minimum found before it, which is usually the intact molecule near the bond or bound to M. Its way through the film to that minimum isn't included, and may be the slower step. The potential also proposed other forms of the molecule and of the products near the path's two ends, and the ways between those and the path weren't followed. The energy of reaction is that of the products' lowest form found, with the molecule that leaves taken to the gas. Where the film relaxed lower once the gas was taken away, energies count from that. Rates are for one bond, by harmonic transition-state theory, with no tunnelling or back reaction. Only the molecule, M, X and X's own H vibrate, none more softly than 60 cm⁻¹. A prefactor goes with the barrier as given, and so holds the zero-point term. The rate at 1 bar is the rate once there times the chance that a molecule is there, in equilibrium with an ideal gas, and free energies have each gas at 1 bar. The film needn't last at these temperatures.", "search": "The cells have 40 such bonds. The potential searched 40 at random. At the random ones it found a saddle at 38, no path at 1 and products that didn't last at 1. Those counts aren't DFT's.", "summary_eV": {"the lowest top over the free gas": {"r²SCAN+rVV10": 0.66, "r²SCAN": 1.06, "rev-vdW-DF2": 0.68, "PBE0-D3(BJ)": 0.72}, "the barrier at the bond with the lowest top": {"r²SCAN+rVV10": 1.52, "r²SCAN": 1.54, "rev-vdW-DF2": 1.53, "PBE0-D3(BJ)": 1.56}, "the lowest energy of reaction": {"r²SCAN+rVV10": -1.57, "r²SCAN": -1.24, "rev-vdW-DF2": -1.49, "PBE0-D3(BJ)": -1.44}, "a typical top over the free gas": {"r²SCAN+rVV10": 1.92, "r²SCAN": 2.39, "rev-vdW-DF2": 1.98, "PBE0-D3(BJ)": 1.93, "note": "It's over 3 bonds."}, "a typical barrier": {"r²SCAN+rVV10": 2.1, "r²SCAN": 2.13, "rev-vdW-DF2": 2.02, "PBE0-D3(BJ)": 2.16, "note": "It's over 3 bonds."}, "a typical energy of reaction": {"r²SCAN+rVV10": -0.62, "r²SCAN": -0.28, "rev-vdW-DF2": -0.43, "PBE0-D3(BJ)": -0.55, "note": "It's over 3 bonds."}}, "methods_agree_on": {"the sign of the lowest energy of reaction": true, "the sign of a typical energy of reaction": true, "the order of the bonds' tops": true, "the order of their energies of reaction": true}, "bonds": [{"cell": 1, "atoms_M_and_X": [29, 113], "chosen_for": "being typical", "outcome": "The path has one saddle.", "over_the_free_gas_and_the_bare_film_eV": {"before the top": {"r²SCAN+rVV10": 0.4, "r²SCAN": 0.89, "rev-vdW-DF2": 0.56, "PBE0-D3(BJ)": 0.34}, "top": {"r²SCAN+rVV10": 1.96, "r²SCAN": 2.45, "rev-vdW-DF2": 2.06, "PBE0-D3(BJ)": 1.96}, "products": {"r²SCAN+rVV10": -0.71, "r²SCAN": -0.36, "rev-vdW-DF2": -0.54, "PBE0-D3(BJ)": -0.63}}, "barrier_eV": {"r²SCAN+rVV10": 1.55, "r²SCAN": 1.56, "rev-vdW-DF2": 1.5, "PBE0-D3(BJ)": 1.62}, "r²SCAN+rVV10": {"zero-point_energies_to_add_eV": {"before the top": 0.12, "top": -0.01, "products": -0.15}, "top's_imaginary_wavenumber_with_the_rest_of_the_film_held_per_cm": 1219, "bare_film": {"M's_neighbours_Å": "H 1.47, N 1.70, N 1.73, N 1.78", "X's_neighbours_Å": "Si 1.47", "distances_Å": {"M–X": 1.47}, "Bader_charges": {"M": 2.99, "X": -0.66}, "gap_at_Γ_eV": {"r²SCAN+rVV10": 4.2, "PBE0-D3(BJ)": 6.01}}, "before the top": {"distances_Å": {"M–X": 1.47, "M–Y": 3.83, "Y–H": 0.98, "X–H": 2.89}, "Bader_charges": {"M": 2.99, "X": -0.66, "Y": -1.25, "H": 0.65}, "Y's_neighbours_Å": "H 0.98, C 1.42", "gap_at_Γ_eV": {"r²SCAN+rVV10": 4.16, "PBE0-D3(BJ)": 5.98}}, "top": {"distances_Å": {"M–X": 1.71, "M–Y": 1.82, "Y–H": 1.17, "X–H": 1.06}, "Bader_charges": {"M": 3.07, "X": -0.54, "Y": -1.33, "H": 0.5}, "gap_at_Γ_eV": {"r²SCAN+rVV10": 4.07, "PBE0-D3(BJ)": 5.9}}, "products": {"distances_Å": {"M–Y": 1.63}, "Bader_charges": {"M": 3.14, "Y": -1.44}, "Y's_neighbours_Å": "C 1.43, Si 1.63", "gap_at_Γ_eV": {"r²SCAN+rVV10": 4.2, "PBE0-D3(BJ)": 6.01}}, "atoms_about_M_at_the_top_Å": "Si(M) 0.00 0.00 0.00; H(X) -0.04 -0.17 -1.70; N 1.04 1.38 -0.22; N 1.13 -1.31 0.28; N -0.82 0.49 1.55; O(Y) -1.52 -0.86 -0.54; H(H) -0.94 -0.69 -1.55; H -1.18 1.64 -1.19; H 1.40 1.58 -1.15; Si 0.77 -2.18 1.71; Si 0.20 0.43 2.93; Si 1.16 2.56 0.99; H -0.87 -2.88 0.27; C -2.69 -1.46 0.01; N -0.78 -2.69 1.26; H -2.63 -1.39 1.09; Si -2.62 1.40 -1.19; N 2.03 -1.35 -2.48; N -3.19 1.32 0.44; H 0.52 -3.13 -1.91; H -3.57 -0.94 -0.34; H -2.73 -2.51 -0.30; N -2.94 0.15 -2.53; H 0.28 0.92 -3.83; Si 2.46 0.09 -3.30; N 1.17 0.69 -4.25", "rates": {"25 °C": {"log10_prefactor_per_s": 14.4, "log10_rate_once_there_per_s": -11.8, "log10_rate_at_1_bar_per_s": -29.9, "its_range_over_the_methods": [-38.2, -29.9], "free_energy_of_reaction_eV": -0.6}, "400 °C": {"log10_prefactor_per_s": 13.2, "log10_rate_once_there_per_s": 1.6, "log10_rate_at_1_bar_per_s": -11.7, "its_range_over_the_methods": [-15.4, -11.7], "free_energy_of_reaction_eV": -0.35}, "900 °C": {"log10_prefactor_per_s": 12.9, "log10_rate_once_there_per_s": 6.2, "log10_rate_at_1_bar_per_s": -5.3, "its_range_over_the_methods": [-7.4, -5.3], "free_energy_of_reaction_eV": -0.06}}}}, {"cell": 2, "atoms_M_and_X": [17, 108], "chosen_for": "being typical", "outcome": "The path has one saddle. The barrier counts from another minimum of the molecule's, which lies 0.29 eV under the path's start.", "over_the_free_gas_and_the_bare_film_eV": {"before the top": {"r²SCAN+rVV10": 0.0, "r²SCAN": 0.45, "rev-vdW-DF2": 0.21, "PBE0-D3(BJ)": -0.07}, "top": {"r²SCAN+rVV10": 2.04, "r²SCAN": 2.49, "rev-vdW-DF2": 2.13, "PBE0-D3(BJ)": 2.02}, "products": {"r²SCAN+rVV10": -0.64, "r²SCAN": -0.3, "rev-vdW-DF2": -0.45, "PBE0-D3(BJ)": -0.56}}, "barrier_eV": {"r²SCAN+rVV10": 2.04, "r²SCAN": 2.04, "rev-vdW-DF2": 1.92, "PBE0-D3(BJ)": 2.1}, "r²SCAN+rVV10": {"zero-point_energies_to_add_eV": {"before the top": 0.11, "top": -0.03, "products": -0.16}, "top's_imaginary_wavenumber_with_the_rest_of_the_film_held_per_cm": 776, "bare_film": {"M's_neighbours_Å": "H 1.48, N 1.73, N 1.74, N 1.81", "X's_neighbours_Å": "Si 1.48", "distances_Å": {"M–X": 1.48}, "Bader_charges": {"M": 2.97, "X": -0.68}, "gap_at_Γ_eV": {"r²SCAN+rVV10": 4.42, "PBE0-D3(BJ)": 6.19}}, "before the top": {"distances_Å": {"M–X": 1.49, "M–Y": 3.78, "Y–H": 0.98, "X–H": 4.12}, "Bader_charges": {"M": 2.97, "X": -0.68, "Y": -1.19, "H": 0.61}, "Y's_neighbours_Å": "H 0.98, C 1.43", "gap_at_Γ_eV": {"r²SCAN+rVV10": 4.47, "PBE0-D3(BJ)": 6.17}}, "top": {"distances_Å": {"M–X": 1.7, "M–Y": 1.97, "Y–H": 1.36, "X–H": 0.89}, "Bader_charges": {"M": 3.05, "X": -0.43, "Y": -1.29, "H": 0.34}, "gap_at_Γ_eV": {"r²SCAN+rVV10": 4.27, "PBE0-D3(BJ)": 6.0}}, "products": {"distances_Å": {"M–Y": 1.66}, "Bader_charges": {"M": 3.11, "Y": -1.4}, "Y's_neighbours_Å": "C 1.42, Si 1.66", "gap_at_Γ_eV": {"r²SCAN+rVV10": 4.48, "PBE0-D3(BJ)": 6.21}}, "atoms_about_M_at_the_top_Å": "Si(M) 0.00 0.00 0.00; H(X) 0.92 -1.37 -0.41; N 0.67 0.73 1.41; N -0.99 -1.16 0.93; H(H) 1.46 -0.74 -0.72; N -1.03 0.67 -1.33; O(Y) 1.57 0.57 -1.05; H 1.14 1.61 1.27; H -0.63 2.57 0.53; Si -0.54 2.29 -1.74; C 2.53 1.51 -0.63; H 2.89 1.33 0.38; H 0.89 -3.08 0.20; N -0.54 -2.53 -1.95; H -0.05 -1.93 -2.61; H 3.10 -0.87 0.40; H 2.11 2.51 -0.64; N 1.41 -1.87 2.42; H 1.21 1.37 -2.87; N 0.58 2.16 -3.00; Si 0.38 -3.63 -1.04; H 3.39 1.47 -1.31; H 3.53 -1.95 -1.96", "rates": {"25 °C": {"log10_prefactor_per_s": 14.8, "log10_rate_once_there_per_s": -19.7, "log10_rate_at_1_bar_per_s": -30.8, "its_range_over_the_methods": [-38.5, -30.6], "free_energy_of_reaction_eV": -0.54}, "400 °C": {"log10_prefactor_per_s": 13.6, "log10_rate_once_there_per_s": -1.6, "log10_rate_at_1_bar_per_s": -11.9, "its_range_over_the_methods": [-15.3, -11.7], "free_energy_of_reaction_eV": -0.29}, "900 °C": {"log10_prefactor_per_s": 13.3, "log10_rate_once_there_per_s": 4.6, "log10_rate_at_1_bar_per_s": -5.2, "its_range_over_the_methods": [-7.1, -5.1], "free_energy_of_reaction_eV": -0.01}}}}, {"cell": 4, "atoms_M_and_X": [13, 113], "chosen_for": "a low top", "outcome": "The path has one saddle.", "over_the_free_gas_and_the_bare_film_eV": {"before the top": {"r²SCAN+rVV10": -0.93, "r²SCAN": -0.56, "rev-vdW-DF2": -0.93, "PBE0-D3(BJ)": -0.94}, "top": {"r²SCAN+rVV10": 0.98, "r²SCAN": 1.39, "rev-vdW-DF2": 0.99, "PBE0-D3(BJ)": 1.08}, "products": {"r²SCAN+rVV10": -0.96, "r²SCAN": -0.65, "rev-vdW-DF2": -0.84, "PBE0-D3(BJ)": -0.84}}, "barrier_eV": {"r²SCAN+rVV10": 1.91, "r²SCAN": 1.95, "rev-vdW-DF2": 1.92, "PBE0-D3(BJ)": 2.02}, "r²SCAN+rVV10": {"zero-point_energies_to_add_eV": {"before the top": 0.04, "top": -0.1, "products": -0.18}, "top's_imaginary_wavenumber_with_the_rest_of_the_film_held_per_cm": 1103, "bare_film": {"M's_neighbours_Å": "H 1.47, N 1.72, N 1.75, N 1.85", "X's_neighbours_Å": "Si 1.47", "distances_Å": {"M–X": 1.47}, "Bader_charges": {"M": 2.96, "X": -0.66}, "gap_at_Γ_eV": {"r²SCAN+rVV10": 4.0, "PBE0-D3(BJ)": 5.73}}, "before the top": {"distances_Å": {"M–X": 1.47, "M–Y": 4.89, "Y–H": 0.98, "X–H": 3.91}, "Bader_charges": {"M": 2.96, "X": -0.66, "Y": -1.21, "H": 0.62}, "Y's_neighbours_Å": "H 0.98, C 1.43", "gap_at_Γ_eV": {"r²SCAN+rVV10": 4.17, "PBE0-D3(BJ)": 5.88}}, "top": {"distances_Å": {"M–X": 1.7, "M–Y": 1.8, "Y–H": 1.27, "X–H": 0.97}, "Bader_charges": {"M": 3.03, "X": -0.48, "Y": -1.3, "H": 0.42}, "gap_at_Γ_eV": {"r²SCAN+rVV10": 4.01, "PBE0-D3(BJ)": 5.78}}, "products": {"distances_Å": {"M–Y": 1.63}, "Bader_charges": {"M": 3.11, "Y": -1.38}, "Y's_neighbours_Å": "C 1.44, Si 1.63", "gap_at_Γ_eV": {"r²SCAN+rVV10": 3.97, "PBE0-D3(BJ)": 5.72}}, "atoms_about_M_at_the_top_Å": "Si(M) 0.00 0.00 0.00; H(X) -0.62 -1.58 0.16; N -0.56 1.24 1.04; N 1.20 0.38 -1.21; O(Y) 1.03 -0.87 1.20; H(H) 0.03 -1.58 0.88; N -1.68 -0.01 -1.13; N -0.32 2.56 -1.21; C 1.68 -0.37 2.37; Si -2.07 0.88 1.88; Si -0.32 2.89 0.45; H 1.33 0.64 2.59; Si -1.72 1.68 -1.77; H 1.17 -2.90 -0.14; N -2.15 -0.72 2.65; H 2.77 -0.40 2.20; H 1.43 -1.02 3.21; H -0.81 -3.40 -1.12; H -0.21 -2.99 2.81", "rates": {"25 °C": {"log10_prefactor_per_s": 14.2, "log10_rate_once_there_per_s": -18.1, "log10_rate_at_1_bar_per_s": -18.1, "its_range_over_the_methods": [-20.0, -18.1], "free_energy_of_reaction_eV": -0.9}, "400 °C": {"log10_prefactor_per_s": 12.9, "log10_rate_once_there_per_s": -1.4, "log10_rate_at_1_bar_per_s": -2.5, "its_range_over_the_methods": [-5.5, -2.5], "free_energy_of_reaction_eV": -0.69}, "900 °C": {"log10_prefactor_per_s": 12.6, "log10_rate_once_there_per_s": 4.4, "log10_rate_at_1_bar_per_s": 0.8, "its_range_over_the_methods": [-1.0, 0.8], "free_energy_of_reaction_eV": -0.47}}}}, {"cell": 5, "atoms_M_and_X": [2, 112], "chosen_for": "being typical", "outcome": "The path has one saddle. The barrier counts from another minimum of the molecule's, which lies 0.07 eV under the path's start.", "over_the_free_gas_and_the_bare_film_eV": {"before the top": {"r²SCAN+rVV10": -0.93, "r²SCAN": -0.54, "rev-vdW-DF2": -0.9, "PBE0-D3(BJ)": -0.93}, "top": {"r²SCAN+rVV10": 1.78, "r²SCAN": 2.23, "rev-vdW-DF2": 1.74, "PBE0-D3(BJ)": 1.82}, "products": {"r²SCAN+rVV10": -0.5, "r²SCAN": -0.17, "rev-vdW-DF2": -0.3, "PBE0-D3(BJ)": -0.45}}, "barrier_eV": {"r²SCAN+rVV10": 2.71, "r²SCAN": 2.77, "rev-vdW-DF2": 2.64, "PBE0-D3(BJ)": 2.75}, "r²SCAN+rVV10": {"zero-point_energies_to_add_eV": {"before the top": 0.04, "top": -0.06, "products": -0.16}, "top's_imaginary_wavenumber_with_the_rest_of_the_film_held_per_cm": 1062, "bare_film": {"M's_neighbours_Å": "H 1.47, N 1.69, N 1.70, N 1.71", "X's_neighbours_Å": "Si 1.47", "distances_Å": {"M–X": 1.47}, "Bader_charges": {"M": 3.02, "X": -0.68}, "gap_at_Γ_eV": {"r²SCAN+rVV10": 3.54, "PBE0-D3(BJ)": 5.2}}, "before the top": {"distances_Å": {"M–X": 1.47, "M–Y": 5.22, "Y–H": 0.98, "X–H": 4.92}, "Bader_charges": {"M": 3.02, "X": -0.68, "Y": -1.19, "H": 0.61}, "Y's_neighbours_Å": "H 0.98, C 1.43", "gap_at_Γ_eV": {"r²SCAN+rVV10": 3.52, "PBE0-D3(BJ)": 5.19}}, "top": {"distances_Å": {"M–X": 1.66, "M–Y": 1.95, "Y–H": 1.28, "X–H": 0.96}, "Bader_charges": {"M": 3.07, "X": -0.5, "Y": -1.27, "H": 0.41}, "gap_at_Γ_eV": {"r²SCAN+rVV10": 3.56, "PBE0-D3(BJ)": 5.24}}, "products": {"distances_Å": {"M–Y": 1.65}, "Bader_charges": {"M": 3.15, "Y": -1.38}, "Y's_neighbours_Å": "C 1.44, Si 1.65", "gap_at_Γ_eV": {"r²SCAN+rVV10": 3.58, "PBE0-D3(BJ)": 5.25}}, "atoms_about_M_at_the_top_Å": "Si(M) 0.00 0.00 0.00; H(X) -0.55 1.14 -1.07; N 1.21 -0.24 1.16; N -0.48 -1.41 -0.85; N -1.44 0.33 1.00; H(H) 0.22 0.90 -1.58; O(Y) 1.41 0.58 -1.21; H 0.89 0.30 1.98; Si -1.60 -1.05 -2.06; H 2.57 0.99 0.79; Si -2.75 0.92 0.05; H 1.37 2.38 -1.08; Si -0.32 -2.93 -0.15; Si 1.76 -1.80 1.58; C 2.56 -0.23 -1.51; H 2.30 -1.29 -1.51; N -2.84 -0.07 -1.36; N -2.20 2.52 -0.28; N -0.69 -0.21 -3.31; H 3.33 -0.04 -0.75; H -2.07 2.66 -1.28; N 1.12 3.37 -1.01; H 2.94 0.06 -2.50; Si -1.32 1.18 -4.11", "rates": {"25 °C": {"log10_prefactor_per_s": 12.8, "log10_rate_once_there_per_s": -32.9, "log10_rate_at_1_bar_per_s": -32.9, "its_range_over_the_methods": [-34.1, -31.8], "free_energy_of_reaction_eV": -0.41}, "400 °C": {"log10_prefactor_per_s": 11.7, "log10_rate_once_there_per_s": -8.6, "log10_rate_at_1_bar_per_s": -9.4, "its_range_over_the_methods": [-12.7, -9.1], "free_energy_of_reaction_eV": -0.16}, "900 °C": {"log10_prefactor_per_s": 11.3, "log10_rate_once_there_per_s": -0.3, "log10_rate_at_1_bar_per_s": -3.6, "its_range_over_the_methods": [-5.5, -3.4], "free_energy_of_reaction_eV": 0.11}}}}, {"cell": 5, "atoms_M_and_X": [16, 110], "chosen_for": "a low top", "outcome": "The path has one saddle. The barrier counts from another minimum of the molecule's, which lies 1.19 eV under the path's start.", "over_the_free_gas_and_the_bare_film_eV": {"before the top": {"r²SCAN+rVV10": -0.86, "r²SCAN": -0.48, "rev-vdW-DF2": -0.85, "PBE0-D3(BJ)": -0.84}, "top": {"r²SCAN+rVV10": 0.66, "r²SCAN": 1.06, "rev-vdW-DF2": 0.68, "PBE0-D3(BJ)": 0.72}, "products": {"r²SCAN+rVV10": -1.45, "r²SCAN": -1.16, "rev-vdW-DF2": -1.38, "PBE0-D3(BJ)": -1.32}}, "barrier_eV": {"r²SCAN+rVV10": 1.52, "r²SCAN": 1.54, "rev-vdW-DF2": 1.53, "PBE0-D3(BJ)": 1.56}, "r²SCAN+rVV10": {"zero-point_energies_to_add_eV": {"before the top": 0.03, "top": -0.08, "products": -0.2}, "top's_imaginary_wavenumber_with_the_rest_of_the_film_held_per_cm": 914, "bare_film": {"M's_neighbours_Å": "H 1.48, N 1.78, N 1.81, N 1.82", "X's_neighbours_Å": "Si 1.48", "distances_Å": {"M–X": 1.48}, "Bader_charges": {"M": 2.96, "X": -0.66}, "gap_at_Γ_eV": {"r²SCAN+rVV10": 3.54, "PBE0-D3(BJ)": 5.2}}, "before the top": {"distances_Å": {"M–X": 1.48, "M–Y": 4.86, "Y–H": 0.97, "X–H": 5.46}, "Bader_charges": {"M": 2.96, "X": -0.66, "Y": -1.18, "H": 0.61}, "Y's_neighbours_Å": "H 0.97, C 1.44", "gap_at_Γ_eV": {"r²SCAN+rVV10": 3.54, "PBE0-D3(BJ)": 5.21}}, "top": {"distances_Å": {"M–X": 1.81, "M–Y": 1.8, "Y–H": 1.1, "X–H": 1.21}, "Bader_charges": {"M": 3.03, "X": -0.58, "Y": -1.3, "H": 0.54}, "gap_at_Γ_eV": {"r²SCAN+rVV10": 3.55, "PBE0-D3(BJ)": 5.22}}, "products": {"distances_Å": {"M–Y": 1.63}, "Bader_charges": {"M": 3.1, "Y": -1.39}, "Y's_neighbours_Å": "C 1.43, Si 1.63", "gap_at_Γ_eV": {"r²SCAN+rVV10": 3.52, "PBE0-D3(BJ)": 5.2}}, "atoms_about_M_at_the_top_Å": "Si(M) 0.00 0.00 0.00; O(Y) 1.63 -0.17 -0.73; N -0.09 -0.83 1.59; H(X) 1.16 1.06 0.89; N -0.75 1.55 -0.61; N -0.77 -1.33 -1.04; H(H) 1.84 0.61 0.01; H -0.51 -0.23 2.30; C 1.95 0.08 -2.13; H 1.06 -0.12 -2.73; H 1.55 2.71 0.76; Si -0.53 3.29 -0.04; H 2.26 1.13 -2.24; H 1.46 -0.14 3.40; H 2.76 -0.59 -2.41; N 1.11 3.57 0.40; H 4.57 1.19 0.41; N 4.30 2.16 0.55", "rates": {"25 °C": {"log10_prefactor_per_s": 13.4, "log10_rate_once_there_per_s": -12.2, "log10_rate_at_1_bar_per_s": -12.2, "its_range_over_the_methods": [-12.9, -12.2], "free_energy_of_reaction_eV": -1.44}, "400 °C": {"log10_prefactor_per_s": 12.3, "log10_rate_once_there_per_s": 1.0, "log10_rate_at_1_bar_per_s": 0.0, "its_range_over_the_methods": [-2.9, 0.0], "free_energy_of_reaction_eV": -1.3}, "900 °C": {"log10_prefactor_per_s": 12.0, "log10_rate_once_there_per_s": 5.5, "log10_rate_at_1_bar_per_s": 2.3, "its_range_over_the_methods": [0.6, 2.3], "free_energy_of_reaction_eV": -1.16}}}}, {"cell": 5, "atoms_M_and_X": [37, 109], "chosen_for": "low products", "outcome": "The path has one saddle.", "over_the_free_gas_and_the_bare_film_eV": {"before the top": {"r²SCAN+rVV10": -0.73, "r²SCAN": -0.34, "rev-vdW-DF2": -0.7, "PBE0-D3(BJ)": -0.75}, "top": {"r²SCAN+rVV10": 1.36, "r²SCAN": 1.79, "rev-vdW-DF2": 1.36, "PBE0-D3(BJ)": 1.37}, "products": {"r²SCAN+rVV10": -1.57, "r²SCAN": -1.24, "rev-vdW-DF2": -1.49, "PBE0-D3(BJ)": -1.44}}, "barrier_eV": {"r²SCAN+rVV10": 2.1, "r²SCAN": 2.13, "rev-vdW-DF2": 2.06, "PBE0-D3(BJ)": 2.11}, "r²SCAN+rVV10": {"zero-point_energies_to_add_eV": {"before the top": 0.04, "top": -0.04, "products": -0.19}, "top's_imaginary_wavenumber_with_the_rest_of_the_film_held_per_cm": 1052, "bare_film": {"M's_neighbours_Å": "H 1.49, N 1.75, N 1.75, N 1.77", "X's_neighbours_Å": "Si 1.49", "distances_Å": {"M–X": 1.49}, "Bader_charges": {"M": 2.99, "X": -0.68}, "gap_at_Γ_eV": {"r²SCAN+rVV10": 3.54, "PBE0-D3(BJ)": 5.2}}, "before the top": {"distances_Å": {"M–X": 1.48, "M–Y": 3.66, "Y–H": 0.97, "X–H": 3.14}, "Bader_charges": {"M": 2.98, "X": -0.67, "Y": -1.16, "H": 0.6}, "Y's_neighbours_Å": "H 0.97, C 1.44", "gap_at_Γ_eV": {"r²SCAN+rVV10": 3.52, "PBE0-D3(BJ)": 5.19}}, "top": {"distances_Å": {"M–X": 1.67, "M–Y": 1.87, "Y–H": 1.13, "X–H": 1.08}, "Bader_charges": {"M": 3.06, "X": -0.56, "Y": -1.31, "H": 0.51}, "gap_at_Γ_eV": {"r²SCAN+rVV10": 3.51, "PBE0-D3(BJ)": 5.18}}, "products": {"distances_Å": {"M–Y": 1.69}, "Bader_charges": {"M": 3.11, "Y": -1.41}, "Y's_neighbours_Å": "C 1.45, Si 1.69", "gap_at_Γ_eV": {"r²SCAN+rVV10": 3.58, "PBE0-D3(BJ)": 5.25}}, "atoms_about_M_at_the_top_Å": "Si(M) 0.00 0.00 0.00; H(X) -0.63 -0.88 1.27; N 1.59 -0.12 0.78; N -0.77 -1.31 -0.94; N 0.09 1.29 -1.25; O(Y) -1.07 1.06 1.11; H(H) -0.96 0.08 1.65; H 1.33 -2.56 0.14; Si -1.47 1.39 -2.12; Si 1.69 -1.31 2.04; C -1.12 2.44 1.54; N -2.77 0.68 -1.26; N 1.22 -2.71 1.15; Si -2.29 -2.13 -0.63; H -0.37 -1.26 2.93; H -0.63 3.06 0.79; Si -3.41 0.24 0.29; N 0.56 -1.10 3.31; N -3.13 -1.49 0.78; H -0.61 2.52 2.50; H -2.17 2.73 1.64; H -3.47 1.18 1.40", "rates": {"25 °C": {"log10_prefactor_per_s": 13.3, "log10_rate_once_there_per_s": -22.2, "log10_rate_at_1_bar_per_s": -22.2, "its_range_over_the_methods": [-25.7, -21.5], "free_energy_of_reaction_eV": -1.52}, "400 °C": {"log10_prefactor_per_s": 12.4, "log10_rate_once_there_per_s": -3.3, "log10_rate_at_1_bar_per_s": -5.9, "its_range_over_the_methods": [-9.1, -5.9], "free_energy_of_reaction_eV": -1.31}, "900 °C": {"log10_prefactor_per_s": 12.1, "log10_rate_once_there_per_s": 3.1, "log10_rate_at_1_bar_per_s": -1.4, "its_range_over_the_methods": [-3.2, -1.4], "free_energy_of_reaction_eV": -1.1}}}}], "run_times": ["r²SCAN+rVV10 relaxation of the film alone, in VASP, 5 runs (132 atoms): 137 to 334 s each on 16 vCPUs (AMD EPYC, Intel Xeon).", "a search for the reaction's paths with the learned potential PET-MAD and D3(BJ), 5 runs (138 atoms): 3,325 to 7,507 s each on 8 vCPUs (AMD EPYC).", "r²SCAN+rVV10 search for the saddle and its two sides, in VASP, with the learned potential PET-MAD choosing the steps, 6 runs (138 atoms): 2,217 to 3,794 s each on 16 vCPUs (AMD EPYC, Intel Xeon).", "r²SCAN+rVV10 relaxation of the products, in VASP, with the learned potential PET-MAD choosing the steps, 12 runs (136 atoms): 148 to 502 s each on 16 vCPUs (AMD EPYC, Intel Xeon).", "single points in r²SCAN+rVV10, then rev-vdW-DF2, then r²SCAN, then PBE0-D3(BJ), in VASP, 24 runs (2 to 138 atoms): 162 to 1,894 s each on 16 vCPUs (AMD EPYC, Intel Xeon).", "r²SCAN+rVV10 vibrations of the reacting atoms, by finite differences, in VASP, 24 runs (132 to 138 atoms): 544 to 3,121 s each on 16 vCPUs (AMD EPYC, Intel Xeon).", "r²SCAN+rVV10 single points with no spin, opposed spins and as a triplet, in VASP, 12 runs (136 to 138 atoms): 368 to 1,207 s each on 16 vCPUs (AMD EPYC, Intel Xeon).", "r²SCAN+rVV10 relaxation of the film once the gas is taken out, in VASP, with the learned potential PET-MAD choosing the steps, 6 runs (132 atoms): 182 to 1,129 s each on 16 vCPUs (AMD EPYC, Intel Xeon).", "r²SCAN+rVV10 relaxation and vibrations of the free gas, in VASP, 2 runs (2 to 6 atoms): 198 to 964 s each on 16 vCPUs (AMD EPYC)."]}